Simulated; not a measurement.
{"step": "Rh(CO)* → Rh* + CO*", "face": "MnP-type RhSi(011)", "about": "Part of a network of reactions for the thermal atomic layer deposition of RhSi on itself. The slab was cut from the crystal at rev-vdW-DF2's lattice (a = 5.570, b = 3.107, c = 6.393 Å), and is 7.0 Å thick, with its lowest 50% of atoms held and Si outermost. In rev-vdW-DF2 it had the lowest surface energy of 38 endings of 9 low-index faces that aren't polar, each in its smallest cell, at chemical potentials midway between those of the film's equilibria with its two neighbouring solids. In rev-vdW-DF2's tests of this slab with Cl, CO and an adatom, a finer k-mesh than the energies' moved an energy of adsorption by up to 0.02 eV (1.2%), and more held layers by 0.05 eV (3.8%), where the percentages are of those energies' mean size. The film is taken to be this form of the crystal, though it may grow in another, or be amorphous.", "method": "Plane-wave PAW DFT in our DFT code. rev-vdW-DF2 made the structures and vibrations, from starts that learned potentials proposed, and r²SCAN+rVV10, optB88-vdW and RPBE are single points on those structures. optB88-vdW is close kin to rev-vdW-DF2, so their agreement shows little, and RPBE has no dispersion, so it binds large fragments too weakly. A star marks what is adsorbed. Each fragment is alone in its cell on a clean face, where a film that grows is crowded and rough. Energies are electronic, with no zero-point energy unless they say so. The slab is Rh48Si48, with its lowest 48 atoms held, in a cell of 1.58 nm² by 22.5 Å, with a dipole correction. Its k-mesh is 2×2 shifted for structures and 2×2 shifted for energies, which are extrapolated from a Gaussian smearing of 0.2 eV. Each energy had a search for lower electronic states. rev-vdW-DF2's also tested for a magnet, and the other methods have spin only where it found one. Wavenumbers are with the slab held still, so by the reduced mass the stretch of a bond to one of its atoms is too low, by up to about half where that atom is much the lighter. Reactants and products are each at their lowest found, and apart, from runs that aren't among those timed here. Atoms count as bonded within 1.22 times the sum of their covalent radii plus 0.1 Å, and hollows of different stacking aren't told apart.", "search": "The learned potential PET-MAD began 18 scans and 40 guesses with the bonds half made, and refined the lowest, which it also tried at 24 other places. Another learned potential climbed from 32 copies of the lowest tops. DFT tried 3 of the lowest paths, and a lower one may exist. Moves between sites and conformers are taken to be faster than the step. One calculator jumped between all these structures, which is the likely cause of any warning on its trajectory's energy.", "known_errors": ["Against 15 barriers of small molecules on Ru, Rh, Ir and NiAl, derived from measurements (three are those of functionals that match molecular beams, one of them RPBE), the mean absolute error was 0.41 eV (46% of the mean size) in rev-vdW-DF2, 0.50 (55%) in r²SCAN+rVV10, 0.35 (39%) in optB88-vdW and 0.16 (18%) in RPBE. On average rev-vdW-DF2 put the 7 from the gas 0.56 eV (77%) too low, the 5 splittings on the surface 0.29 eV (31%) too low and the 3 recombinations 0.28 eV (22%) too high. In rev-vdW-DF2, 29 differences between them of over 0.2 eV (0.87 on average) were 58% off, and 86% had the right sign. So rev-vdW-DF2 missed our pass mark (0.2 eV and 25%, with differences under 50% off and 85% right in sign). RPBE met it. Trends between faces are barely tested. No measured case had a halogen, a precursor or a large ligand, or was on Mo or a silicide.", "In all 26 whole reactions that were checked against tabulated enthalpies (of metal halides, carbonyls and RuO₄), all four methods put the way from the gaseous precursor to the film too far uphill, by a mean 1.6 to 1.9 eV a molecule (47% to 57% of the mean size). Their spread doesn't show this error, and how it's shared among the steps is unknown.", "A random 162 steps were searched again on PET-MAD alone, about three times as hard and from another seed. In rev-vdW-DF2 its top was over 0.1 eV lower (about 14% of a typical barrier) in 24, and that much higher in 11. Only 10 of the lower ones were converged saddles that lead to the products, and those were at most 0.5 eV lower.", "As a test of the program alone, VASP made r²SCAN+rVV10 single points on the same structures for 1099 steps of smaller fragments without spin. Its barriers differed from our DFT code's by a mean 0.004 eV (0.6% of their mean size), and by at most 0.03."], "outcome": "The top is a saddle that was converged on DFT's forces, with a negative curvature along its mode. DFT relaxations from its two sides gave the structures before and after it. Those could stop at 0.05 eV/Å, so either may be a shelf and no true minimum.", "top_above_the_reactants_eV": {"rev-vdW-DF2": 1.24, "r²SCAN+rVV10": 1.32, "optB88-vdW": 1.16, "RPBE": 1.08, "range": "0.24 eV, 20% of their mean size (0.16 eV without RPBE)"}, "reaction_energy_eV": {"rev-vdW-DF2": 0.85, "r²SCAN+rVV10": 0.98, "optB88-vdW": 0.84, "RPBE": 0.93, "range": "0.14 eV, 16% of their mean size (0.14 eV without RPBE)", "signs": "agree"}, "rates": {"about": "By transition-state theory, at kT/h over the highest in free energy of the top and the two sides, with no tunnelling, diffusion or count of equivalent paths. Where two fragments meet, a constant is per site, and is to be multiplied by both coverages. The adsorbate's atoms vibrate harmonically on a rigid slab, with imaginary modes and those under 50 cm⁻¹ raised to that, which understates the entropy of what is loosely bound.", "°C": [200, 300, 400], "forward": {"rev-vdW-DF2_zero_point_change_to_the_top_eV": -0.02, "rev-vdW-DF2_prefactor_over_the_top_at_300_°C_per_s": "3.4e+12", "log10_rate_constant_per_s": {"rev-vdW-DF2": [-0.5, 1.8, 3.4], "r²SCAN+rVV10": [-1.3, 1.1, 2.9], "optB88-vdW": [0.4, 2.5, 4.0], "RPBE": [1.3, 3.3, 4.7], "range": [2.6, 2.2, 1.8], "range_without_RPBE": [1.7, 1.4, 1.1]}}, "backward": {"rev-vdW-DF2_zero_point_change_to_the_top_eV": -0.02, "rev-vdW-DF2_prefactor_over_the_top_at_300_°C_per_s": "9.1e+12", "log10_rate_constant_per_s": {"rev-vdW-DF2": [8.9, 9.6, 10.1], "r²SCAN+rVV10": [9.5, 10.1, 10.6], "optB88-vdW": [9.6, 10.2, 10.6], "RPBE": [11.5, 11.8, 12.0], "range": [2.6, 2.2, 1.9], "range_without_RPBE": [0.7, 0.6, 0.5]}}}, "in_rev-vdW-DF2": {"apart": {"Rh(CO)*": "Rh to 4 Rh and 2 Si", "Rh*": "Rh to 4 Rh and 2 Si", "CO*": "C to 2 Rh"}, "along_the_path": {"before": {"eV_against_the_top_on_the_structures_mesh": -0.25, "parting_Rh1–C2_Å": 1.98, "bonded": "Rh to 2 Rh and 2 Si; C to 1 Rh"}, "top": {"eV_against_the_top_on_the_structures_mesh": 0.0, "parting_Rh1–C2_Å": 2.69, "bonded": "Rh to 2 Rh and 2 Si; C to 1 Rh"}, "after": {"eV_against_the_top_on_the_structures_mesh": -0.05, "parting_Rh1–C2_Å": 3.35, "bonded": "Rh to 2 Rh and 2 Si; C to 1 Rh"}}, "at_the_top": {"bonds_to_the_slab_Å": {"Rh1–Si(s)": [2.25, 2.43], "Rh1–Rh(s)": [2.54, 3.06], "C2–Rh(s)": [1.94]}, "own_bonds_Å": {"C2–O3": 1.16}, "bader_charge_e": -0.64, "bader_charges_e": {"Rh1": -0.41, "C2": 0.88, "O3": -1.12}, "work_function_eV": {"clean": 4.84, "with_it": 4.82}, "d_band_centre_of_the_bonded_atoms_when_clean_eV": -2.06, "largest_move_of_a_slab_atom_Å": 0.39, "wavenumbers_cm-1": "41i 59 75 126 195 279 360 378 1922", "structure_Å": "Rh1 0.00 0.00 1.45; C2 0.14 2.68 1.61; O3 -0.23 3.01 2.66; Rh(s) -0.61 0.15 -1.01; Rh(s) 1.42 -1.78 -0.60; Si(s) 1.83 0.42 0.22; Si(s) -0.80 -1.97 0.29; Rh(s) 0.91 2.66 -0.17"}}, "run_times": ["a search for a fragment's poses with the learned potential PET-MAD (99 atoms): 448 s on 16 vCPUs (AMD EPYC).", "a search for a step's saddles with the learned potential PET-MAD (99 atoms): 1,383 s on 16 vCPUs (AMD EPYC).", "rev-vdW-DF2 search for a saddle and its ends in our DFT code, with the learned potential PET-MAD choosing the steps, 2 runs (99 atoms): 1,193 to 1,296 s each on 16 vCPUs (AMD EPYC, Intel Xeon).", "rev-vdW-DF2 relaxation of a slab in our DFT code (96 atoms): 34 s on 16 vCPUs (AMD EPYC).", "rev-vdW-DF2 single point on a slab in our DFT code, with a search for lower electronic states, 3 runs (96 to 99 atoms): 20 to 665 s each on 16 vCPUs (AMD EPYC, Intel Xeon).", "r²SCAN+rVV10 single point on a slab in our DFT code, with a search for lower electronic states, 2 runs (96 to 99 atoms): 98 to 167 s each on 16 vCPUs (AMD EPYC).", "optB88-vdW single point on a slab in our DFT code, with a search for lower electronic states, 2 runs (96 to 99 atoms): 34 to 108 s each on 16 vCPUs (AMD EPYC, Intel Xeon).", "RPBE single point on a slab in our DFT code, with a search for lower electronic states, 2 runs (96 to 99 atoms): 19 to 26 s each on 16 vCPUs (AMD EPYC).", "searches for saddles and their ends with a learned potential, and not DFT (99 atoms): 39 s on one shared H100.", "rev-vdW-DF2 force constants of an adsorbate by finite differences in our DFT code (99 atoms): 1,161 s on 16 vCPUs (Intel Xeon)."]}